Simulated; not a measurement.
{"material": "amorphous Ge₃₁Se₅₃Te₁₆", "nominal_atomic_percent": {"Ge": 31.0, "Se": 53.0, "Te": 16.0}, "how_its_cells_were_made": "A learned potential (a NEP) cooled 6 melts of about 100 atoms (starting temperature 1200 K) at 0.7 K/ps, under 0.3 GPa, and another, PET-MAD, annealed them. VASP, in r²SCAN+rVV10 without spin, then relaxed each glass's atoms and volume at 0 K. The melts were cooled under a load, which was chosen to bring six trial glasses near their measured densities. So fast a quench leaves more disorder than a real glass has, and the composition may really crystallise or unmix.", "cell": "Number 1 of 6. One cell's values scatter about the glass's.", "atoms_in_the_cell": {"Ge": 31, "Se": 53, "Te": 16}, "structure": {"method": "A learned potential's quench, last relaxed in r²SCAN+rVV10 by our DFT code.", "cubic_cell_side_angstrom": 14.546, "positions_angstrom": {"Ge": [[14.4, 14.02, 3.8], [10.94, 3.97, 14.06], [2.57, 7.53, 5.62], [12.83, 6.46, 12.23], [9.33, 13.31, 3.99], [12.32, 11.16, 4.73], [1.01, 13.83, 0.31], [0.15, 10.84, 14.4], [10.9, 5.63, 10.97], [5.37, 5.8, 11.49], [13.96, 4.7, 9.14], [3.75, 5.24, 0.15], [10.62, 8.04, 8.42], [5.93, 0.23, 2.76], [3.29, 9.84, 8.1], [13.95, 9.65, 7.65], [10.6, 5.07, 3.33], [5.51, 0.33, 6.48], [2.2, 4.86, 3.32], [6.31, 10.26, 2.98], [1.35, 4.28, 6.66], [9.65, 7.46, 5.57], [5.64, 8.26, 14.28], [11.84, 12.1, 12.2], [10.22, 14.28, 9.41], [9.27, 1.66, 1.85], [12.87, 8.77, 13.09], [9.79, 0.73, 13.13], [3.93, 9.63, 4.89], [13.43, 13.44, 7.53], [4.91, 9.58, 11.0]], "Se": [[11.78, 3.88, 9.59], [0.15, 11.7, 8.56], [3.43, 7.58, 0.27], [3.07, 10.88, 10.18], [3.9, 10.46, 2.68], [9.38, 7.37, 10.31], [4.03, 0.01, 8.23], [10.05, 13.03, 13.7], [3.78, 7.5, 10.91], [12.25, 0.3, 3.1], [10.33, 11.04, 3.46], [6.94, 6.76, 13.0], [7.19, 8.59, 1.47], [10.0, 11.95, 10.01], [6.65, 4.81, 9.81], [10.85, 9.96, 13.0], [1.43, 8.24, 7.81], [12.54, 8.97, 9.44], [5.99, 2.66, 6.71], [13.98, 5.65, 6.92], [12.82, 5.35, 14.37], [5.57, 4.51, 1.44], [1.72, 4.36, 1.06], [3.95, 4.19, 12.57], [4.36, 14.27, 4.49], [2.3, 11.85, 14.48], [13.38, 12.85, 0.24], [0.25, 5.93, 11.01], [6.26, 9.4, 5.45], [12.57, 0.29, 9.26], [14.4, 11.65, 3.72], [13.04, 9.02, 5.56], [0.05, 10.09, 12.13], [11.8, 1.8, 13.89], [11.53, 12.62, 6.42], [7.41, 1.84, 3.57], [1.31, 3.04, 4.62], [1.0, 6.87, 3.96], [1.11, 3.06, 8.7], [9.38, 4.27, 1.38], [7.92, 1.53, 14.31], [4.69, 1.12, 0.93], [10.65, 7.45, 3.38], [5.36, 10.38, 13.19], [9.18, 1.25, 10.87], [10.83, 6.1, 7.11], [12.79, 4.17, 3.51], [9.48, 9.46, 6.88], [9.24, 0.57, 7.37], [9.39, 4.5, 12.38], [3.09, 11.34, 6.3], [3.41, 5.55, 6.68], [1.59, 0.29, 2.41]], "Te": [[13.76, 8.72, 1.01], [4.87, 14.14, 11.47], [0.69, 0.17, 6.16], [5.26, 8.13, 7.74], [12.03, 2.14, 4.82], [9.19, 3.97, 5.22], [4.9, 13.5, 14.1], [7.46, 6.14, 5.31], [4.73, 5.32, 3.72], [6.96, 10.1, 9.51], [2.06, 14.18, 11.1], [5.24, 2.51, 9.2], [1.39, 1.23, 13.17], [7.41, 12.65, 2.06], [7.75, 13.24, 6.53], [7.96, 11.78, 11.59]]}}, "density": {"method": "The volume that VASP's r²SCAN+rVV10 gave after the learned potential's quench.", "known_error": "It was about 4% under the measured density in 32 chalcogenide glasses and films.", "g_per_cm3": 4.57}, "thermal_conductivity": {"method": "Calculated by the harmonic theory of Allen and Feldman, in r²SCAN+rVV10 without spin, by our plane-wave PAW DFT code. That relaxed the cell's atoms again at its volume, to 0.003 eV/Å, and found its force constants by perturbation theory, at 300 eV and Γ. They were interpolated to 4×4×4 wavevectors, with the long-ranged forces of the Born charges. A mode's diffusivity sums its couplings to the others by the heat flux, and we gave that sum's delta function a Gaussian's standard deviation of 0.38 meV, which is four spacings of the lower half of the modes. The modes have Bose–Einstein statistics, and the structure is frozen at every temperature. Anharmonicity, the long free paths of sound waves, any electrons' heat and a film's interfaces are left out.", "known_error": "It usually reads low, and it failed its check on changes. For about 35 chalcogenide glasses and films at room temperature, it gave a median of about 0.75 of the measured value, and 0.6 to 1.15 for eight in ten. Most bulk selenides read about 0.7, as did Ge₂Sb₂Te₅, the best-measured film, while one laboratory's films and two Te-rich glasses mostly read high. It followed the changes among bulk Ge–Ga–Se glasses, but among like tellurides it did worse than assuming none. Other temperatures are unchecked, and many such glasses soften or crystallise below 600 K.", "cautions": ["Some of these results are doubtful; see the notes after them."], "at_300_k_w_per_m_k": 0.146, "along_x_y_and_z_at_300_k_w_per_m_k": [0.12, 0.132, 0.186], "by_temperature_w_per_m_k": {"100 K": 0.132, "150 K": 0.14, "200 K": 0.143, "250 K": 0.145, "300 K": 0.146, "400 K": 0.147, "500 K": 0.147, "600 K": 0.148}, "notes_on_the_results": {"cautions": ["In this cell, some interpolated modes away from Γ are imaginary, and are left out."]}}, "dielectric_response": {"method": "Perturbation theory in r²SCAN+rVV10 by our DFT code, on one shifted k-point, with the ions' part from the harmonic modes at Γ. One soft mode can dominate that part in a cell.", "known_error": "These weren't checked against measurements, and defect levels in a quenched cell's gap can inflate them. In 99 chalcogenide cells the electronic constant was a median 6% above that of a method in VASP, and the static one 9%. In this cell, the program warned that the k-points may be too few for this response.", "electronic_dielectric_constant": 8.42, "static_dielectric_constant": 26.9, "mean_born_charges_e": {"Ge": 2.32, "Se": -1.34, "Te": -0.07}}, "run_times": ["r²SCAN+rVV10 relaxation, perturbation theory with a field and Allen–Feldman sums in our DFT code (100 atoms): 1,124 s on 16 vCPUs (AMD EPYC)."]}